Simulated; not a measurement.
{"material": "amorphous SiO₂/largely crystalline HfO₂ with an oxide layer of Ta", "family": "dipole layers between amorphous silica and largely crystalline hafnia", "design": {"dopant": "Ta", "codopant": null, "share": 50}, "added_cations_1e14_per_cm2": {"Ta": 7.26}, "method": "Learned potentials made this structure. NEP89 quenched the two films, and PET-MAD relaxed them, and then, with every mass set to 25 u, melted the middle of the stack at 5000 K, held it at 3200 K for 4.5 ps, cooled it to 1400 K in 9 ps and then to 100 K, and relaxed it. r²SCAN at 500 eV (PAW, Γ point, dipole correction) then relaxed it for up to 12 steps, towards 0.12 eV/Å. Atoms tagged 0 stayed where the potentials put them, and those tagged 2 moved as one body. The undoped stacks' and crystalline oxides' values were calculated beforehand in the DFT code, with the same PAW files. A threshold shift is the vacuum step of a blank, which is the same stack with a layer of HfO₂, less this stack's.", "check_against_measurements": "This method missed its check: for six elements, differences between mean shifts were 0.32 V off, where 0.25 was allowed and predicting no change gives 0.44. That supports a large change's direction, and not its size. The other quantities are unchecked.", "limits": "There is no silicon channel, gate metal or fixed charge, and the layer was put at the interface by hand. The potentials have no explicit long-range electrostatics. PET-MAD's energies favour large dipoles more than r²SCAN's do, so it probably exaggerates differences between layers. The slab's free faces can set its gap. The melt's height is fixed by an assumed volume for each oxide, which the added thickness mostly repeats.", "note": "This is one small glass. Its step scatters from glass to glass by 0.6 to 1.2 V, depending on the layer, so only the mean of many is a prediction. A state's shares are as the DFT code divides it among the atoms, and another division would give other shares.", "zero_of_the_shifts": "The blank only adds HfO₂ to HfO₂, which should shift nothing, yet its vacuum step lies 0.26 ± 0.05 V from that of the stack with no layer, for an unknown cause. So the zero of these shifts is unsure by about that much, and those from the blank were mostly more negative than the measured ones. This layer's mean shift is negative from the blank and positive from the stack with no layer, so the calculation doesn't show which way it moves a threshold.", "threshold_shift_of_all_cells_V": {"mean": -0.119, "standard_error": 0.067, "cells": 127, "mean_from_the_stack_with_no_layer": 0.142}, "r2SCAN": {"vacuum_step_hafnia_less_silica_eV": -2.471, "slab_gap_eV": 3.789, "highest_filled_state_shares": {"O": 0.94, "Si": 0.03, "Hf": 0.01, "Ta": 0.02}, "lowest_empty_state_shares": {"O": 0.34, "Si": 0.0, "Hf": 0.19, "Ta": 0.47}, "threshold_shift_V": 0.878, "largest_force_left_eV_per_angstrom": 0.35, "dopants": {"Ta": {"effective_coordination_number": 4.79, "oxygen_bond_angstrom": 1.929, "share_of_its_oxygens_on_Si": 0.04, "share_of_its_oxygens_on_Hf": 0.61}}, "Si_O_Si_bridges": 47, "oxygens_on_one_Si": 2, "O_O_bonds": 0}, "structure_from_the_learned_potentials": {"cell_angstrom": [10.5, 10.5, 30.0], "elements": "O O O Si O Si O Si O O O Si Si O Si O Si O O Si O O O Si Si O O O Si Si O Si O Si O Si O Si O Si O O Si O Si O O O O Si O O O O O O O O O O Si O Si O Si O O O O O Si O O O O O Hf O Hf Hf Hf Hf O O O O Hf O O Hf O O Hf O O Hf O O Hf O O O Hf O O O O Hf O Hf Hf O O O Hf O Hf O Hf O Hf O O Hf O O O O O O O O O O Hf Hf O Hf O Hf O O Hf O O O Ta O O Ta Ta O O O Ta O O Ta O Ta Ta O O O O O Ta O O O O O", "tags": "0001011001011100000101101101110001101010100110110100101011000011010100011111211122112121222222122211211121212212221112121112222121121121221221121111111111111111111111111111", "positions_angstrom": [[5.747, 2.725, 7.76], [1.735, 3.892, 5.791], [0.318, 4.396, 7.937], [6.357, 2.98, 9.209], [6.294, 5.914, 7.62], [4.851, 3.573, 11.602], [1.443, 3.872, 10.403], [0.259, 4.372, 6.31], [9.318, 0.576, 5.529], [7.69, 5.47, 12.127], [5.131, 6.697, 5.524], [9.674, 8.681, 11.345], [0.575, 4.928, 9.519], [7.296, 8.516, 15.343], [8.843, 1.992, 6.189], [10.344, 5.91, 5.907], [7.461, 5.685, 8.722], [9.013, 8.357, 6.169], [1.593, 8.544, 7.893], [6.612, 9.001, 11.158], [6.5, 4.325, 5.569], [5.635, 9.021, 9.872], [9.674, 7.31, 12.216], [5.953, 2.95, 6.17], [1.551, 7.93, 9.39], [6.156, 7.71, 12.067], [3.918, 0.04, 8.756], [9.815, 5.227, 10.58], [9.28, 5.723, 12.083], [4.226, 8.954, 9.11], [9.634, 3.344, 5.7], [9.035, 6.769, 6.371], [1.346, 0.962, 8.562], [1.778, 3.232, 11.889], [5.937, 2.549, 12.307], [6.416, 5.857, 5.99], [0.305, 8.548, 10.194], [2.049, 9.017, 6.411], [6.934, 1.713, 10.033], [10.226, 0.905, 8.592], [6.785, 6.397, 9.996], [4.352, 7.884, 7.862], [3.193, 3.701, 6.519], [1.398, 6.32, 9.346], [6.369, 6.169, 11.564], [0.735, 9.336, 5.553], [2.993, 8.374, 10.022], [5.134, 5.161, 11.959], [9.304, 1.963, 7.758], [6.982, 1.462, 11.657], [8.743, 6.346, 7.944], [9.842, 10.011, 7.866], [1.682, 4.112, 13.222], [4.4, 3.028, 5.606], [8.178, 8.859, 10.718], [3.531, 5.275, 7.0], [5.096, 3.565, 10.008], [3.393, 2.918, 11.84], [7.236, 1.981, 5.854], [2.794, 10.474, 6.518], [9.833, 9.723, 6.266], [7.792, 6.409, 5.416], [9.945, 1.068, 11.71], [8.504, 1.678, 12.205], [3.943, 6.858, 6.626], [9.785, 1.017, 10.106], [7.516, 4.09, 9.039], [9.219, 4.04, 16.672], [2.828, 7.73, 5.813], [3.059, 2.506, 7.641], [2.815, 0.906, 7.871], [6.489, 10.43, 11.938], [3.976, 8.736, 19.166], [5.261, 7.646, 16.744], [7.367, 7.868, 18.743], [9.672, 5.02, 13.485], [0.466, 5.653, 24.154], [5.518, 5.689, 20.339], [9.334, 3.594, 18.619], [0.639, 1.54, 20.429], [2.217, 8.318, 23.049], [7.465, 5.654, 24.154], [2.519, 0.565, 20.033], [0.087, 10.215, 19.894], [7.466, 6.906, 22.57], [9.534, 1.664, 17.988], [9.215, 8.317, 23.052], [5.799, 2.92, 20.958], [7.463, 4.182, 22.766], [5.712, 3.066, 23.056], [0.464, 9.432, 22.766], [9.214, 4.506, 24.581], [7.466, 0.402, 24.16], [7.463, 1.655, 22.578], [6.4, 10.374, 17.451], [0.465, 0.401, 24.16], [5.72, 9.754, 24.581], [2.215, 4.504, 24.584], [2.126, 4.052, 15.174], [2.22, 2.924, 20.996], [7.468, 9.435, 22.763], [5.776, 8.134, 20.904], [7.344, 6.712, 20.456], [7.293, 2.72, 18.774], [5.71, 1.698, 24.532], [6.316, 5.345, 17.439], [2.213, 6.946, 24.522], [0.567, 6.726, 20.463], [5.715, 6.949, 24.524], [3.964, 5.654, 24.152], [5.976, 4.25, 18.996], [3.962, 4.18, 22.764], [9.213, 9.753, 24.584], [9.217, 1.696, 24.532], [1.934, 9.369, 18.981], [9.174, 7.686, 20.839], [5.886, 9.391, 19.092], [2.212, 1.694, 24.535], [9.193, 9.049, 18.924], [5.712, 4.508, 24.578], [3.968, 1.881, 20.48], [1.303, 0.062, 17.444], [8.77, 1.027, 15.315], [2.213, 3.063, 23.059], [0.465, 6.905, 22.569], [3.965, 6.906, 22.569], [2.218, 9.752, 24.579], [9.035, 9.742, 17.115], [9.217, 6.947, 24.526], [9.242, 2.507, 20.753], [0.408, 7.92, 18.887], [0.465, 1.654, 22.577], [2.13, 8.146, 20.873], [2.296, 8.298, 17.258], [9.213, 3.066, 23.058], [3.904, 6.998, 20.318], [3.962, 1.655, 22.577], [5.718, 8.318, 23.05], [7.958, 5.009, 19.639], [3.967, 0.401, 24.159], [3.97, 9.434, 22.766], [0.871, 2.838, 18.951], [7.353, 1.568, 20.413], [0.465, 4.181, 22.767], [3.999, 3.374, 19.066], [2.058, 4.317, 17.273], [4.315, 1.063, 15.022], [0.549, 10.036, 15.141], [3.726, 0.219, 16.562], [3.573, 6.914, 16.56], [7.075, 6.802, 16.368], [3.091, 0.054, 14.099], [2.348, 5.624, 20.608], [0.213, 5.116, 19.326], [2.173, 4.318, 19.049], [2.973, 7.997, 15.02], [5.45, 0.564, 20.108], [10.368, 1.03, 16.383], [3.456, 6.132, 18.456], [7.471, 10.262, 15.918], [2.242, 9.6, 15.702], [10.043, 10.014, 12.207], [8.952, 6.764, 16.704], [3.768, 2.803, 15.036], [0.763, 1.941, 12.07], [7.441, 5.741, 14.956], [9.483, 5.376, 15.397], [0.89, 2.403, 15.685], [3.629, 5.43, 15.511], [7.802, 10.198, 19.899], [6.143, 0.676, 14.819], [0.785, 5.642, 15.488]]}, "structure_after_r2SCAN": {"cell_angstrom": [10.5, 10.5, 30.0], "elements": "O O O Si O Si O Si O O O Si Si O Si O Si O O Si O O O Si Si O O O Si Si O Si O Si O Si O Si O Si O O Si O Si O O O O Si O O O O O O O O O O Si O Si O Si O O O O O Si O O O O O Hf O Hf Hf Hf Hf O O O O Hf O O Hf O O Hf O O Hf O O Hf O O O Hf O O O O Hf O Hf Hf O O O Hf O Hf O Hf O Hf O O Hf O O O O O O O O O O Hf Hf O Hf O Hf O O Hf O O O Ta O O Ta Ta O O O Ta O O Ta O Ta Ta O O O O O Ta O O O O O", "tags": "0001011001011100000101101101110001101010100110110100101011000011010100011111211122112121222222122211211121212212221112121112222121121121221221121111111111111111111111111111", "positions_angstrom": [[5.747, 2.725, 7.76], [1.735, 3.892, 5.791], [0.318, 4.396, 7.937], [6.367, 2.986, 9.193], [6.294, 5.914, 7.62], [4.828, 3.619, 11.559], [1.435, 3.89, 10.324], [0.259, 4.372, 6.31], [9.318, 0.576, 5.529], [7.74, 5.447, 12.117], [5.131, 6.697, 5.524], [9.699, 8.746, 11.34], [0.582, 4.97, 9.469], [8.139, 9.276, 15.099], [8.843, 1.992, 6.189], [10.344, 5.91, 5.907], [7.461, 5.685, 8.722], [9.013, 8.357, 6.169], [1.593, 8.544, 7.893], [6.635, 9.004, 11.15], [6.5, 4.325, 5.569], [5.649, 9.021, 9.874], [9.677, 7.357, 12.186], [5.953, 2.95, 6.17], [1.57, 7.956, 9.394], [6.217, 7.713, 12.076], [3.918, 0.04, 8.756], [9.805, 5.286, 10.489], [9.324, 5.762, 11.996], [4.235, 8.959, 9.107], [9.634, 3.344, 5.7], [9.035, 6.769, 6.371], [1.346, 0.962, 8.562], [1.811, 3.334, 11.817], [5.863, 2.499, 12.325], [6.416, 5.857, 5.99], [0.332, 8.599, 10.198], [2.049, 9.017, 6.411], [6.917, 1.725, 10.043], [10.226, 0.905, 8.592], [6.812, 6.404, 10.005], [4.352, 7.884, 7.862], [3.193, 3.701, 6.519], [1.418, 6.35, 9.333], [6.42, 6.171, 11.575], [0.735, 9.336, 5.553], [3.009, 8.385, 10.03], [5.173, 5.168, 11.975], [9.304, 1.963, 7.758], [7.002, 1.448, 11.644], [8.743, 6.346, 7.944], [9.842, 10.011, 7.866], [1.932, 4.409, 12.995], [4.4, 3.028, 5.606], [8.204, 8.922, 10.71], [3.531, 5.275, 7.0], [5.134, 3.615, 9.994], [3.396, 2.907, 11.708], [7.236, 1.981, 5.854], [2.794, 10.474, 6.518], [9.833, 9.723, 6.266], [7.792, 6.409, 5.416], [9.98, 1.148, 11.715], [8.507, 1.72, 12.188], [3.943, 6.858, 6.626], [9.816, 1.057, 10.115], [7.516, 4.09, 9.039], [9.908, 4.551, 16.436], [2.828, 7.73, 5.813], [3.059, 2.506, 7.641], [2.815, 0.906, 7.871], [6.497, 10.435, 11.94], [4.74, 9.513, 18.851], [5.936, 8.348, 16.281], [8.1, 8.635, 18.412], [9.89, 5.03, 13.315], [1.198, 6.395, 23.803], [6.271, 6.44, 20.009], [10.078, 4.373, 18.409], [1.333, 2.307, 19.947], [2.949, 9.059, 22.699], [8.197, 6.396, 23.803], [3.259, 1.353, 19.617], [0.891, 10.88, 19.675], [8.199, 7.648, 22.22], [10.428, 2.286, 18.093], [9.948, 9.059, 22.702], [6.516, 3.694, 20.598], [8.196, 4.924, 22.416], [6.445, 3.808, 22.706], [1.197, 10.174, 22.416], [9.946, 5.248, 24.231], [8.199, 1.143, 23.809], [8.196, 2.397, 22.228], [7.093, 11.14, 17.158], [1.198, 1.142, 23.81], [6.452, 10.496, 24.231], [2.948, 5.246, 24.233], [2.711, 4.777, 14.806], [2.92, 3.656, 20.66], [8.2, 10.177, 22.412], [6.519, 8.882, 20.57], [8.079, 7.466, 20.109], [8.039, 3.474, 18.436], [6.442, 2.44, 24.182], [7.022, 6.086, 17.112], [2.946, 7.688, 24.171], [1.291, 7.498, 20.13], [6.447, 7.691, 24.173], [4.696, 6.395, 23.802], [6.698, 5.0, 18.656], [4.694, 4.922, 22.413], [9.946, 10.494, 24.234], [9.949, 2.438, 24.182], [2.704, 10.09, 18.674], [9.907, 8.447, 20.503], [6.633, 10.171, 18.816], [2.945, 2.436, 24.184], [9.95, 9.833, 18.658], [6.445, 5.25, 24.228], [4.659, 2.669, 20.126], [2.071, 0.803, 17.178], [9.441, 1.943, 15.252], [2.945, 3.805, 22.708], [1.197, 7.647, 22.218], [4.698, 7.648, 22.218], [2.95, 10.493, 24.229], [9.775, 10.522, 16.856], [9.95, 7.689, 24.175], [9.982, 3.339, 20.456], [1.143, 8.651, 18.532], [1.197, 2.395, 22.226], [2.882, 8.887, 20.532], [3.064, 9.065, 16.918], [9.946, 3.807, 22.707], [4.67, 7.753, 19.959], [4.694, 2.396, 22.226], [6.45, 9.059, 22.699], [8.681, 5.756, 19.314], [4.7, 1.143, 23.809], [4.702, 10.175, 22.415], [1.73, 3.675, 18.514], [8.081, 2.339, 20.075], [1.198, 4.922, 22.416], [4.69, 4.149, 18.672], [2.652, 5.456, 16.865], [4.974, 1.802, 14.373], [1.224, 10.926, 14.904], [4.412, 1.07, 16.016], [4.245, 7.621, 16.134], [7.782, 7.556, 16.03], [3.703, 0.677, 13.657], [3.086, 6.393, 20.212], [0.904, 5.869, 19.072], [2.928, 5.172, 18.634], [3.595, 8.736, 14.662], [6.181, 1.356, 19.781], [11.089, 1.797, 16.24], [4.308, 6.919, 18.114], [8.174, 11.049, 15.651], [2.95, 10.39, 15.371], [10.074, 10.085, 12.213], [9.604, 7.271, 16.448], [4.35, 3.523, 14.479], [0.74, 2.103, 12.11], [8.069, 6.484, 14.598], [9.981, 5.835, 15.086], [1.644, 3.169, 15.607], [4.243, 6.172, 15.008], [8.53, 10.957, 19.624], [6.815, 1.314, 14.537], [1.231, 6.269, 14.857]]}, "run_times": ["melt and quench of 2 cells with the learned potential PET-MAD, 64 runs (172 atoms): 2,169 to 5,211 s each on 4 vCPUs (AMD EPYC, Intel Xeon).", "r²SCAN relaxation, 128 runs (172 atoms): 123 to 933 s each on 16 vCPUs (AMD EPYC, Intel Xeon).", "HSE06 single point, 4 runs (172 atoms): 501 to 856 s each on 16 vCPUs (AMD EPYC, Intel Xeon)."]}